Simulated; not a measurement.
{"formula": "Na3CePu3S8", "space_group": "R-3m", "property": "orbital make-up of the electronic states", "method": {"name": "r²SCAN+rVV10, with Löwdin's projections of the states", "program": "our DFT code", "known_error": "In our tests on 61 crystals, our DFT code and VASP agreed within 0.05 eV on a centre and 1 point on a share nine times in ten, but another choice of orbitals often changes a share by 10 to 60% of itself, and typically moves a centre by 0.1 eV, or by 0.3 for an early metal's d and 0.7 for a metal's p."}, "notes": ["Our DFT code projects the states on free atoms' orbitals, made orthogonal by Löwdin's method, and our own script averages over energy, so counts and shares are approximate.", "A shell's centre is the mean energy of the middle 80% of its filled states, over all its element's atoms, and its marks are the means around their 10% and 90% points. Its count includes its share of the bonds, so a formally empty shell has one too.", "In reality the 5f states of Pu are much changed by spin–orbit coupling and by correlation, which are left out, so their figures are only a rough guide.", "The shares of the highest filled and the lowest empty state are means over any states that are degenerate with them. Those within 0.3 eV can differ, since a flatter band nearby can outweigh that state.", "The rest of the states lies in shells that aren't named, such as most elements' outer s, or in no orbital, as between the atoms. Most metals' empty p shells aren't projected on, so their neighbours' counts and shares take in part of that weight.", "The d shells of Ce and Pu are wide enough to take in part of the neighbours' states, so their weight in the filled states can be too high.", "These states are calculated without spin–orbit coupling, which would split Ce 4f.", "The remaining notes are on the crystal's structure and ground state.", "r²SCAN leaves the 4f electron of trivalent Ce at the Fermi level, which can make an insulator a metal. A partly filled 4f shell has several states in r²SCAN, and a calculation can end in one that is up to 0.1 eV per atom above the lowest.", "A partly filled 5f shell has several states in r²SCAN, and a calculation can end in one that is up to 0.1 eV per atom above the lowest, with another gap and another ranking of the magnetic orders.", "r²SCAN puts the filled 5f levels of plutonium too high and the empty ones too low, so the real gap may be much wider than r²SCAN's.", "r²SCAN+rVV10 can choose the wrong magnetic order, or give one to a crystal that really has none."], "caution": "The crystal's structure or ground state is in some doubt; see the notes after the results.", "values": {"filled_shells": {"Ce 5d": {"electrons_per_atom": 2.1, "centre_eV": null, "lower_mark_eV": null, "upper_mark_eV": -2.2}, "Ce 4f": {"electrons_per_atom": 1.0, "centre_eV": -1.51, "lower_mark_eV": -2.7, "upper_mark_eV": -0.2}, "Pu 6d": {"electrons_per_atom": 2.0, "centre_eV": null, "lower_mark_eV": null, "upper_mark_eV": -2.3}, "Pu 5f": {"electrons_per_atom": 5.3, "centre_eV": -0.64, "lower_mark_eV": -2.2, "upper_mark_eV": -0.1}, "S 3p": {"electrons_per_atom": 4.6, "centre_eV": -2.71, "lower_mark_eV": -3.8, "upper_mark_eV": -1.8}}, "shares_within_0.3_eV_of_the_valence_band_top_percent": {"Pu 5f": 92, "S 3p": 3, "Ce 4f": 3, "Pu 6d": 1, "the rest": 1}, "shares_within_0.3_eV_of_the_conduction_band_bottom_percent": {"Ce 4f": 90, "Pu 5f": 5, "S 3p": 2, "Pu 6d": 2, "the rest": 1}, "shares_of_the_highest_filled_state_percent": {"Pu 5f": 92, "S 3p": 5, "Ce 4f": 3, "the rest": 1}, "shares_of_the_lowest_empty_state_percent": {"Ce 4f": 94, "Pu 5f": 3, "Pu 6d": 1, "S 3p": 1, "the rest": 1}, "other_spins_edge_below_the_valence_band_top_eV": 1.48, "other_spins_edge_above_the_conduction_band_bottom_eV": 0.27, "top_and_bottom_have_opposite_spins": false}, "structure": {"cell": {"a": 8.148, "c": 19.433}, "sites": [["Na", "9d", 0.5, 0, 0.5], ["Ce", "3a", 0, 0, 0], ["Pu", "9e", 0.5, 0, 0], ["S", "6c", 0, 0, 0.2559], ["S", "18h", 0.1696, 0.8304, 0.5911]], "relaxed_in": "r²SCAN+rVV10", "starting_structure": "a calculated one from the Alexandria database"}, "ground_state": {"method": "r²SCAN+rVV10", "program": "our DFT code", "energy_above_hull_meV_per_atom": 34, "magnetic_order": "ferromagnetic", "kind_of_order_is_decided_in_this_method": false}, "notes_on_the_results": {"notes": ["Part of Ce 5d lies far down, among the s bands, which pull its lower mark down to −12.4 eV, and can pull its centre too, which comes out at −4.14 eV, so neither is given as a value.", "Part of Pu 6d lies far down, among the s bands, which pull its lower mark down to −12.5 eV, and can pull its centre too, which comes out at −4.78 eV, so neither is given as a value.", "Energies are from the valence-band top, and states are counted down to −12 eV, or −17 for Ce 5d, Pu 6d and S 3p. A shell may have gaps between its marks, so its centre is a mean and needn't be a level. Weight in a distant band can pull a mark far out, and the centre too.", "The remaining notes are on the crystal's structure and ground state.", "The ground state's moments on plutonium are the spins alone, without the orbital moments that spin–orbit coupling brings. The real moments on plutonium, and their order, may be quite different, or they may vanish.", "The magnetic order is undecided, since the lowest states are too close to rank with confidence."]}, "run_times": {"this_property": ["Our DFT code, r²SCAN+rVV10 single point with density of states (15 atoms, 5×5×5 k-mesh, 9×9×9 k-mesh for the density of states, spin-polarised): 2.1 min on 16 vCPUs (Intel Xeon)."]}}